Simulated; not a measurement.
{"formula": "TlReOBr4", "space_group": "C2/m", "property": "Bader charges", "method": {"name": "r²SCAN+rVV10, with Bader's analysis of the density", "program": "our DFT code", "known_error": "In our tests on over 100 crystals, our DFT code's and VASP's mean charges of an element differed by 0.01 e in the median, and by about 0.3 e at most, in perchlorates, where our DFT code's match a calculation with all the electrons."}, "notes": ["A Bader charge is not an oxidation state: in a salt it's usually smaller, and in an alloy it also counts how the atoms share the space.", "Our own script averages the atoms' charges, and gives any maximum of the density on a bond between two like atoms of a non-metal or metalloid to those atoms.", "Electrons between the atoms, as in an electride, count as an atom's unless the density has a maximum there.", "The values leave out spin–orbit coupling.", "The remaining notes are on the crystal's structure and ground state.", "A non-collinear magnetic order, of which none was calculated, may be lower.", "Without a U, r²SCAN+rVV10 can turn an insulating oxide or halide with moments into a metal.", "The magnetic orders were compared without spin–orbit coupling, which is strong on Re, and can change which is lowest.", "r²SCAN+rVV10 can give a metal moments that are too large, or that the real one lacks, and can choose the wrong order."], "values": {"mean_charges_e": {"Tl": 0.69, "Re": 1.98, "O": -1.0, "Br": -0.42}, "mean_basin_volumes_Å3": {"Tl": 28.1, "Re": 12.9, "O": 12.6, "Br": 31.6}}, "structure": {"cell": {"a": 13.034, "b": 3.751, "c": 7.758, "beta": 108.13}, "sites": [["Tl", "2a", 0, 0, 0], ["Re", "2d", 0, 0.5, 0.5], ["O", "2c", 0, 0, 0.5], ["Br", "4i", 0.3533, 0, 0.1988], ["Br", "4i", 0.3602, 0, 0.659]], "relaxed_in": "r²SCAN+rVV10", "starting_structure": "a calculated one, made by putting other elements into a structure from the Materials Project or the Crystallography Open Database and relaxing it with the learned potential PET-OMat"}, "ground_state": {"method": "r²SCAN+rVV10", "program": "our DFT code", "energy_above_hull_meV_per_atom": 11, "magnetic_order": "antiferromagnetic"}, "run_times": {"this_property": ["Our DFT code, r²SCAN+rVV10 single point with Bader charges (14 atoms, 300 k-points, spin-polarised): 71 s on 16 vCPUs (Intel Xeon)."]}}